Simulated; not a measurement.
{"formula": "Ba2CuSbO6", "space_group": "I4/mmm", "property": "orbital make-up of the electronic states", "method": {"name": "r²SCAN, with Löwdin's projections of the states", "program": "our DFT code", "known_error": "In our tests on 61 crystals, our DFT code and VASP agreed within 0.05 eV on a centre and 1 point on a share nine times in ten, but another choice of orbitals often changes a share by 10 to 60% of itself, and typically moves a centre by 0.1 eV, or by 0.3 for an early metal's d and 0.7 for a metal's p."}, "notes": ["Our DFT code projects the states on free atoms' orbitals, made orthogonal by Löwdin's method, and our own script averages over energy, so counts and shares are approximate.", "A shell's centre is the mean energy of the middle 80% of its filled states, over all its element's atoms, and its marks are the means around their 10% and 90% points. Its count includes its share of the bonds, so a formally empty shell has one too.", "What a shell has below the lowest energy that is counted, as in the 2s bands of N, O and F, is left out, so its count can be short.", "Energies are from the Fermi level, and states are counted down to −12 eV, or −17 for Ba 5p and Sb 5s. A shell may have gaps between its marks, so its centre is a mean and needn't be a level. Weight in a distant band can pull a mark far out, and the centre too.", "Densities of states are of both spins, and are converged to about 5%, except beside narrow peaks and in dips. Those at the Fermi level are averaged over about 0.1 eV, so beside a steep edge they take in its tail.", "The rest of the states lies in shells that aren't named, such as most elements' outer s, or in no orbital, as between the atoms. Most metals' empty p shells aren't projected on, so their neighbours' counts and shares take in part of that weight.", "The empty d shell of Ba is projected on for the shares, and not for the counts.", "The d shell of Ba is wide enough to take in part of the neighbours' states, so its weight at the Fermi level can be too high.", "These states are calculated without spin–orbit coupling, which would split Ba 5p and Sb 5p."], "caution": "The crystal's structure or ground state is in some doubt; see the notes after the results.", "structure": {"cell": {"a": 5.537, "c": 8.876}, "sites": [["Ba", "4d", 0, 0.5, 0.25], ["Cu", "2a", 0, 0, 0], ["Sb", "2b", 0, 0, 0.5], ["O", "4e", 0, 0, 0.2834], ["O", "8h", 0.2403, 0.2403, 0]], "relaxed_in": "r²SCAN", "starting_structure": "a calculated one from the Alexandria database"}, "values": {"filled_shells": {"Ba 5p": {"electrons_per_atom": 5.9, "centre_eV": -10.51, "lower_mark_eV": -10.9, "upper_mark_eV": -9.2}, "Cu 3d": {"electrons_per_atom": 9.0, "centre_eV": -2.96, "lower_mark_eV": -4.9, "upper_mark_eV": -0.9}, "Sb 5s": {"electrons_per_atom": 0.7, "centre_eV": -8.32, "lower_mark_eV": -8.8, "upper_mark_eV": -5.7}, "Sb 5p": {"electrons_per_atom": 1.1, "centre_eV": -4.92, "lower_mark_eV": -6.6, "upper_mark_eV": -2.0}, "O 2p": {"electrons_per_atom": 5.2, "centre_eV": -2.29, "lower_mark_eV": -5.8, "upper_mark_eV": -0.7}}, "states_at_the_fermi_level_per_eV_per_atom": 0.071, "mean_states_per_eV_per_atom_in_ranges_from_the_fermi_level": {"−1.5 to 0 eV": 0.89, "−0.3 to 0 eV": 0.11, "0 to 0.3 eV": 0.17, "0 to 1.5 eV": 0.13}, "shares_at_the_fermi_level_percent": {"O 2p": 79, "Cu 3d": 15, "Sb 5s": 2, "Ba 5d": 1, "the rest": 3}, "states_at_the_fermi_level_per_eV_per_atom_of_its_element": {"Ba 5d": 0.002, "Cu 3d": 0.11, "Sb 5s": 0.012, "Sb 5p": 0.002, "O 2p": 0.094}}, "ground_state": {"method": "r²SCAN", "program": "our DFT code", "energy_above_hull_meV_per_atom": 51, "magnetic_order": "none"}, "notes_on_the_results": {"notes": ["Within 1.5 eV of the Fermi level the density of states, per eV and atom and averaged over about 0.1 eV, is highest (1.64) at −0.65 eV. It stays above half of that from −2.33 to −0.48 eV, which reaches beyond those 1.5 eV. Within 1.5 eV of the Fermi level it is lowest (0.000) at the upper end of that range.", "The remaining notes are on the crystal's structure and ground state.", "The crystal's relaxation began in space group C2/m with 10 atoms in the primitive cell, and ended within 0.03 Å of the higher symmetry of space group I4/mmm.", "The ground state's bands, in r²SCAN, touch or overlap only slightly, and that functional can close a real gap."]}, "run_times": {"this_property": ["Our DFT code, r²SCAN single point with density of states, 2 runs (10 atoms, 8×8×8 k-mesh, 3,150-point k-mesh for the density of states): 42 to 44 s each on 16 vCPUs (AMD EPYC).", "Of these, the runs added for the analysis of the shells (methods run: r²SCAN) used 12 vCPU-minutes.", "Of these, the runs added for the analysis of the Fermi level (methods run: r²SCAN) used 11 vCPU-minutes.", "A calculation may also rest on runs that weren't added for it."]}}